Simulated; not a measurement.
{"material": "amorphous Mo₄₀Al₂₃Y₂₀Zr₁₇", "nominal_atomic_percent": {"Al": 23.0, "Mo": 40.0, "Y": 20.0, "Zr": 17.0}, "how_its_cells_were_made": "The learned potential PET-MAD-S 1.6 cooled 6 melts of about 100 atoms (starting temperature 2300 to 2700 K) at 26 to 30 K/ps, with its pressure corrected to DFT's, to 45% of their starting temperature, and then to 300 K in a few ps. VASP, in r²SCAN at one k-point, without spin, then relaxed each glass's atoms and volume at 0 K. So fast a quench leaves more disorder than a real glass has, and the composition may really crystallise or unmix.", "cell": "Number 3 of 6. One cell's values scatter about the glass's.", "atoms_in_the_cell": {"Al": 22, "Mo": 39, "Y": 20, "Zr": 17}, "structure": {"method": "A learned potential's quench, relaxed in r²SCAN by VASP.", "cubic_cell_side_angstrom": 12.552, "positions_angstrom": {"Al": [[2.76, 7.56, 9.0], [10.61, 4.29, 10.87], [4.5, 6.6, 10.72], [3.88, 5.05, 5.8], [12.24, 8.51, 2.27], [10.03, 9.3, 6.72], [12.3, 6.27, 9.61], [4.94, 9.23, 3.77], [6.45, 3.25, 1.88], [6.19, 3.88, 6.88], [0.78, 4.79, 3.6], [6.45, 2.59, 11.85], [2.22, 3.2, 5.19], [10.03, 4.96, 5.55], [1.97, 9.07, 0.93], [6.86, 6.09, 9.9], [8.23, 0.75, 11.27], [3.42, 0.26, 7.99], [4.39, 0.52, 2.4], [12.33, 12.41, 3.45], [11.34, 2.02, 2.33], [5.65, 10.13, 10.62]], "Mo": [[5.5, 8.21, 8.68], [3.43, 10.23, 8.87], [8.27, 0.71, 8.5], [10.19, 9.74, 0.58], [10.34, 8.83, 9.7], [4.79, 5.79, 8.13], [4.19, 2.4, 0.42], [3.77, 2.91, 7.68], [10.98, 1.24, 7.83], [9.5, 6.37, 9.75], [5.98, 5.02, 12.34], [10.53, 6.85, 7.49], [6.81, 0.65, 1.05], [10.64, 1.54, 10.3], [0.16, 2.92, 9.77], [5.98, 1.17, 7.36], [8.09, 8.74, 8.69], [0.46, 9.97, 4.52], [8.59, 5.64, 12.15], [3.38, 4.73, 12.27], [12.32, 10.9, 1.26], [8.73, 2.11, 3.17], [4.89, 3.8, 9.84], [9.91, 0.46, 4.64], [7.54, 11.1, 12.51], [7.56, 5.88, 1.82], [5.99, 11.13, 8.0], [1.42, 6.4, 1.5], [3.42, 9.01, 11.12], [8.65, 11.71, 6.75], [9.04, 7.23, 4.48], [10.32, 11.58, 11.31], [10.54, 11.26, 8.82], [9.53, 7.65, 2.03], [2.16, 10.66, 6.56], [1.9, 6.84, 11.63], [1.06, 2.13, 7.59], [8.0, 11.03, 9.81], [7.81, 4.24, 4.04]], "Y": [[4.99, 10.55, 1.08], [1.78, 1.92, 2.35], [11.33, 6.99, 12.35], [10.52, 4.96, 2.58], [4.57, 7.43, 1.07], [7.15, 9.15, 5.88], [2.62, 11.81, 12.24], [5.24, 2.32, 4.59], [2.23, 7.63, 3.85], [6.09, 6.45, 4.4], [0.35, 9.64, 11.02], [0.36, 8.84, 7.66], [7.65, 8.27, 11.79], [5.36, 0.46, 10.3], [0.56, 4.02, 0.08], [9.19, 2.9, 0.42], [3.81, 4.63, 2.64], [7.17, 12.12, 3.91], [8.01, 3.43, 9.51], [0.95, 5.44, 6.71]], "Zr": [[10.28, 10.19, 3.86], [3.92, 8.31, 6.51], [2.05, 0.52, 5.46], [11.84, 2.52, 5.16], [0.78, 12.28, 9.09], [12.4, 0.71, 12.28], [2.3, 4.8, 9.5], [8.54, 2.37, 6.13], [4.58, 11.39, 5.66], [10.88, 4.04, 8.05], [7.9, 6.15, 7.19], [7.62, 9.21, 2.43], [9.67, 12.33, 1.51], [2.4, 11.0, 3.18], [11.59, 7.32, 4.8], [2.51, 2.01, 10.61], [11.86, 11.79, 6.26]]}}, "density": {"method": "The volume that VASP's r²SCAN gave after the learned potential's quench.", "known_error": "Against 31 measured amorphous metals it was 3% high on average, and its root-mean-square error in a change was 9%.", "g_per_cm3": 6.44}, "resistivity": {"method": "Calculated by the Kubo–Greenwood formula, in r²SCAN without spin, by our plane-wave PAW DFT code, at 500 eV on a shifted 3×3×3 mesh. The formula's delta function is broadened to a half-width of 0.1 eV at 1/e of its height. The conductivity is averaged over the axes. The structure is VASP's relaxed one, with no thermal motion, so the temperature enters only by the Fermi function. Spin–orbit coupling, localisation beyond the cell, and a real sample's impurities, voids and surfaces are left out.", "known_error": "It narrowly missed our bar on 93 measured amorphous metals with under 40% of Mn, Fe and Co. It was about 10% low on average, and the root-mean-square error of the logarithm was 26% (32% among films), against 53% for one constant. By a split made afterwards, the 71 that are based on transition metals give 21% against 28%, with 83% of clearly different pairs in the right order, where our bar is 85%. All ten that measure over 300 µΩ cm came out at 0.4 to 0.7 of that. Only one of the 93 held nitrogen, and none was a boride or phosphide of an early transition metal.", "cautions": ["Some of these results are doubtful; see the notes after them."], "at_300_k_microohm_cm": 199.0, "at_other_broadenings_microohm_cm": {"0.05 eV": 208.0, "0.2 eV": 185.0, "0.4 eV": 170.0}, "notes_on_the_results": {"cautions": ["In this cell, the program found no broadening at which the conductivity is level at 300 K.", "Among the checked alloys that were calculated at 100 to 200 µΩ cm, one constant did as well as this method (22%), so a small difference from another such alloy may not be real."]}}, "density_of_states": {"method": "Our sums over the same levels, in r²SCAN without spin, by our plane-wave PAW DFT code, each broadened by exp(−x²/s²) with s = 0.15 eV, and counting both spins.", "known_error": "It wasn't checked against measurements. A measured Sommerfeld coefficient is larger than the bare one, by the electrons' coupling to vibrations and spins.", "at_the_fermi_level_per_ev_and_atom": 0.76}, "run_times": ["r²SCAN ground state and Kubo–Greenwood sums in our DFT code (98 atoms): 258 s on 16 vCPUs (AMD EPYC)."]}